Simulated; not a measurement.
{"formula": "C8H9BrOS", "space_group": "P-1", "property": "spin–orbit splittings at the band edges", "method": {"name": "r²SCAN with spin–orbit coupling", "program": "dft", "known_error": "In our tests on 11 semiconductors with no atom heavier than tellurium, r²SCAN's split-off energies were typically 5% under the measured ones (in Carrier and Wei, arXiv:cond-mat/0403409), while its gaps are usually too narrow, and its spin splittings have had only one test against measurement (Sakano et al., arXiv:1205.3005)."}, "notes": ["The bands, and so the gap, were made self-consistent with spin–orbit coupling, with no atom moved.", "The crystal has an inversion, which with time reversal keeps every level twofold, so no band's spins are split.", "Coordinates of k are in the reciprocal axes of the conventional cell.", "The remaining notes are on the crystal's structure and ground state.", "In a crystal of molecules, the gap in r²SCAN+rVV10 was typically 35 to 45% narrower than by G₀W₀ in our tests."], "structure": {"cell": {"a": 6.374, "b": 7.519, "c": 8.589, "alpha": 82.34, "beta": 89.38, "gamma": 81.07}, "sites": [["C", "2i", 0.0061, 0.2754, 0.1578], ["C", "2i", 0.0447, 0.2544, 0.4644], ["C", "2i", 0.1046, 0.1756, 0.0538], ["C", "2i", 0.137, 0.2216, 0.3077], ["C", "2i", 0.2962, 0.0625, 0.1391], ["C", "2i", 0.3526, 0.2975, 0.2848], ["C", "2i", 0.4593, 0.1943, 0.1548], ["C", "2i", 0.4664, 0.255, 0.4426], ["H", "2i", -0.0438, 0.1478, 0.5141], ["H", "2i", 0.0619, 0.616, 0.548], ["H", "2i", 0.0736, 0.1846, 0.9292], ["H", "2i", 0.1254, 0.6141, 0.8606], ["H", "2i", 0.3607, 0.9335, 0.1004], ["H", "2i", 0.3864, 0.8818, 0.8055], ["H", "2i", 0.425, 0.6502, 0.5414], ["H", "2i", 0.4786, 0.2826, 0.0462], ["H", "2i", 0.443, 0.8817, 0.5468], ["O", "2i", 0.2212, 0.0341, 0.2984], ["S", "2i", 0.2653, 0.2661, 0.5961], ["Br", "2i", 0.2963, 0.5648, 0.2246]], "relaxed_in": "r²SCAN+rVV10", "starting_structure": "a measured one from the Crystallography Open Database"}, "values": {"r²SCAN_gap_without_the_coupling_eV": 3.29, "r²SCAN_gap_with_the_coupling_eV": 3.3, "valence_top_at": "zone-boundary point k = (0, 0, 0.5)", "conduction_bottom_at": "zone-boundary point k = (0, 0.5, 0.5)", "valence_spin_splitting_meV": 0, "valence_spin_splitting_coefficient_α_eV_Å": 0, "conduction_spin_splitting_meV": 0, "conduction_spin_splitting_coefficient_α_eV_Å": 0}, "ground_state": {"method": "r²SCAN+rVV10", "program": "dft", "energy_above_hull_meV_per_atom": 235, "magnetic_order": "none"}, "notes_on_the_results": {"notes": ["Without the coupling, neither edge is a threefold level that lies clear of the other bands, so no split-off energy is given.", "The remaining notes are on the crystal's structure and ground state.", "Its volume ends 7% smaller than in the measured structure from which it began. The calculation leaves out thermal and zero-point expansion."]}, "run_times": {"this_property": ["r²SCAN single point, 2 runs (40 atoms): 7 s (24 k-points) and 14 s (96 k-points) on 16 vCPUs (AMD EPYC).", "r²SCAN single point with band energies, 3 runs (40 atoms, 24 k-points): from 9 s (bands at 15 k-points) to 16 s (bands at 106 k-points) on 16 vCPUs (AMD EPYC), summing to 36 s.", "r²SCAN+SOC single point with band energies (40 atoms, 24 k-points, with a search for the band edges over many further k-points): 22 s on 16 vCPUs (AMD EPYC).", "Together these used 21 vCPU-minutes."]}}